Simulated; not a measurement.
{"formula": "IrPt2Sn4", "space_group": "R-3m", "property": "electric field gradients and quadrupole couplings", "method": {"name": "r²SCAN", "program": "dft", "known_error": "These runs use's own PAW data, which differ from the ground state's."}, "notes": ["The gradients are for atoms at rest. Vzz is the tensor's principal value of largest size. A coupling is the size of eQVzz/h, for the isotope's tabulated quadrupole moment Q (Stone, IAEA, INDC(NDS)-0833, 2021). A site's number counts its element's sites in the structure's order.", "Spin–orbit coupling is left out, which can move the gradients at and beside Ir, Pt and Sn. In our tests it moved some heavy elements' by next to nothing, and Bi's in Bi₂Se₃ by over half.", "We haven't compared a gradient at Pt with measurement, so the known error doesn't cover it."], "caution": "Some of these results are doubtful; see the notes after them.", "values": {"sites": {"Ir": {"Vzz_1e21_V_per_m2": -20.9, "asymmetry": 0.0, "Vzz_axis": "along c (towards a neighbouring Pt)", "isotope": "191Ir", "quadrupole_coupling_size_MHz": 412, "highest_NQR_line_MHz": 206}, "Pt": {"Vzz_1e21_V_per_m2": -16.1, "asymmetry": 0.0}, "Sn1": {"Vzz_1e21_V_per_m2": 5.84, "asymmetry": 0.0}, "Sn2": {"Vzz_1e21_V_per_m2": 12.7, "asymmetry": 0.0}}}, "structure": {"cell": {"a": 4.244, "c": 28.295}, "sites": [["Ir", "3a", 0, 0, 0], ["Pt", "6c", 0, 0, 0.0974], ["Sn", "6c", 0, 0, 0.1998], ["Sn", "6c", 0, 0, 0.3764]], "relaxed_in": "r²SCAN", "starting_structure": "a calculated one from the Alexandria database"}, "ground_state": {"method": "r²SCAN", "program": "dft", "energy_above_hull_meV_per_atom": 50, "magnetic_order": "none"}, "notes_on_the_results": {"notes": ["By Löwdin's projections in the DFT code, Ir's d orbitals hold 8.24 electrons, and dxy + dx²−y² − (dxz + dyz)/2 − dz² is +0.07, with z along the axis of Vzz. These counts move charge from anions to cations, so they compare only between sites with like neighbours, and to about 0.03 electron. A positive imbalance makes Vzz more positive, but uneven p orbitals, which aren't counted, often outweigh it.", "The gradient at Pt is what is left of large parts that cancel.", "The gradient at Ir is less sure than the known error says.", "At Pt, Sn1 and Sn2, a coarser mesh of k-points may change the gradient by up to a quarter, or by 0.04 × 10²¹ V/m² where it is small."]}, "run_times": {"this_property": ["r²SCAN single point with electric field gradients (7 atoms, 3,267 k-points): 3.3 min on 4 vCPUs (Intel Xeon).", "r²SCAN single point with electric field gradients on a coarser k-mesh as a check (7 atoms, 1,350 k-points): 51 s on 4 vCPUs (Intel Xeon).", "r²SCAN single point (7 atoms, 722 k-points): 21 s on 4 vCPUs (Intel Xeon).", "Together these used 18 vCPU-minutes."]}}